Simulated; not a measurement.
{"formula": "MgPd3Zn2", "space_group": "P4/mmm", "property": "Bader charges", "method": {"name": "r²SCAN, with Bader's analysis of the density", "program": "our DFT code", "known_error": "In our tests on over 100 crystals, our DFT code's and VASP's mean charges of an element differed by 0.01 e in the median, and by about 0.3 e at most, in perchlorates, where our DFT code's match a calculation with all the electrons."}, "notes": ["Sites are numbered by element in the order of the structure's list, and are given only where an element's atoms differ by 0.05 e or more.", "A Bader charge is not an oxidation state: in a salt it's usually smaller, and in an alloy it also counts how the atoms share the space.", "Our own script averages the atoms' charges, and gives any maximum of the density on a bond between two like atoms of a non-metal or metalloid to those atoms.", "Electrons between the atoms, as in an electride, count as an atom's unless the density has a maximum there."], "structure": {"cell": {"a": 2.941, "c": 10.063}, "sites": [["Mg", "1a", 0, 0, 0], ["Pd", "1d", 0.5, 0.5, 0.5], ["Pd", "2h", 0.5, 0.5, 0.1806], ["Zn", "2g", 0, 0, 0.3385]], "relaxed_in": "r²SCAN", "starting_structure": "a calculated one from the Alexandria database"}, "values": {"mean_charges_e": {"Mg": 1.58, "Pd": -0.83, "Zn": 0.46}, "charges_of_unlike_sites_e": {"Pd1": -0.47, "Pd2": -1.02}, "mean_basin_volumes_Å3": {"Mg": 5.6, "Pd": 19.7, "Zn": 11.2}}, "ground_state": {"method": "r²SCAN", "program": "our DFT code", "energy_above_hull_meV_per_atom": 8, "magnetic_order": "none"}, "run_times": {"this_property": ["Our DFT code, r²SCAN single point with Bader charges (6 atoms, 972 k-points): 20 s on 4 vCPUs (AMD EPYC)."]}}